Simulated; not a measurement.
{"formula": "Y3Zn8", "space_group": "Immm", "property": "electric field gradients and quadrupole couplings", "method": {"name": "r²SCAN", "program": "dft", "known_error": "In our tests on 74 crystals, 83 quadrupole couplings of various elements lay typically 10% from the measured ones, and within 25% four times in five, though small ones can be far off."}, "notes": ["The gradients are for atoms at rest. Vzz is the tensor's principal value of largest size. A coupling is the size of eQVzz/h, for the isotope's tabulated quadrupole moment Q (Stone, IAEA, INDC(NDS)-0833, 2021). A site's number counts its element's sites in the structure's order."], "caution": "Some of these results are doubtful; see the notes after them.", "structure": {"cell": {"a": 3.658, "b": 4.312, "c": 26.441}, "sites": [["Y", "2a", 0, 0, 0], ["Y", "4j", 0.5, 0, 0.3543], ["Zn", "4i", 0, 0, 0.256], ["Zn", "4i", 0, 0, 0.4518], ["Zn", "4j", 0.5, 0, 0.0951], ["Zn", "4j", 0.5, 0, 0.1892]], "relaxed_in": "r²SCAN", "starting_structure": "a calculated one from the Alexandria database"}, "values": {"sites": {"Y1": {"Vzz_1e21_V_per_m2": -3.73, "asymmetry": 0.0}, "Y2": {"Vzz_1e21_V_per_m2": -4.65, "asymmetry": 0.47}, "Zn1": {"Vzz_1e21_V_per_m2": -4.01, "asymmetry": 0.98, "isotope": "67Zn", "quadrupole_coupling_size_MHz": 11.8, "highest_NQR_line_MHz": 3.14}, "Zn2": {"Vzz_1e21_V_per_m2": 7.44, "asymmetry": 0.1, "Vzz_axis": "along a", "isotope": "67Zn", "quadrupole_coupling_size_MHz": 21.9, "highest_NQR_line_MHz": 6.57}, "Zn3": {"Vzz_1e21_V_per_m2": 7.59, "asymmetry": 0.02, "Vzz_axis": "along a", "isotope": "67Zn", "quadrupole_coupling_size_MHz": 22.4, "highest_NQR_line_MHz": 6.71}, "Zn4": {"Vzz_1e21_V_per_m2": 3.3, "asymmetry": 0.1, "Vzz_axis": "along a", "isotope": "67Zn", "quadrupole_coupling_size_MHz": 9.73, "highest_NQR_line_MHz": 2.91}}}, "ground_state": {"method": "r²SCAN", "program": "dft", "energy_above_hull_meV_per_atom": 23, "magnetic_order": "none"}, "notes_on_the_results": {"notes": ["At Y1 and Y2, a coarser mesh of k-points may change the gradient by up to a quarter, or by 0.04 × 10²¹ V/m² where it is small.", "Where the asymmetry is near 1, Vzz's sign and axis say little."]}, "run_times": {"this_property": ["r²SCAN single point with electric field gradients, 2 runs (11 atoms): 12 s (480 k-points) and 14 s (960 k-points) on 16 vCPUs (AMD EPYC)."]}}